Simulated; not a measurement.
{"formula": "Mg3Pd12Sb", "space_group": "P4/mmm", "property": "optical response and colour of a metal", "method": {"name": "r²SCAN", "program": "dft", "known_error": "In our tests on 21 metals, its reflectance near 633 nm missed the measured one by 4 percentage points in the median, but by 19 to 28 in copper, TiN and AuAl₂, and in an earlier test by 38 in VN."}, "notes": ["The spectrum is that of independent particles, without local fields or spin–orbit coupling. The free electrons' damping isn't calculated, but taken as 0.1 eV. The transitions between bands are smeared by 0.1 eV, and their lifetimes, which would smooth peaks and dips, are left out.", "A reflectance is a flat surface's at normal incidence, and the colour is that of its mirror reflection in daylight. They and ε are means over polarisations. The film is free-standing and has that mean ε, and the sunlight is AM1.5G. The sphere is far smaller than the wavelength, and a value for a range is a mean over photon energy.", "The lowest plasmon is taken as the first energy at which ε₁ rises through zero with an ε₂ under 2, or under 5 if that zero is sharp."], "structure": {"cell": {"a": 3.97, "c": 15.679}, "sites": [["Mg", "1a", 0, 0, 0], ["Mg", "2g", 0, 0, 0.2463], ["Pd", "1c", 0.5, 0.5, 0], ["Pd", "1d", 0.5, 0.5, 0.5], ["Pd", "2h", 0.5, 0.5, 0.2472], ["Pd", "4i", 0, 0.5, 0.1231], ["Pd", "4i", 0, 0.5, 0.3721], ["Sb", "1b", 0, 0, 0.5]], "relaxed_in": "r²SCAN", "starting_structure": "a calculated one from the Alexandria database"}, "values": {"unscreened_plasma_energy_of_free_electrons_eV": 3.67, "least_unscreened_plasma_energy_over_polarisations_eV": 3.44, "polarisation_of_plasmon_and_onset": "none, as they are those of the mean ε", "lowest_plasmon_eV": null, "interband_onset_eV": null, "reflectance_percent": {"450 nm": 61, "550 nm": 60, "633 nm": 60, "650 nm": 60}, "permittivity_at_633_nm": {"ε1": -5.4, "ε2": 21}, "interband_ε2": {"0.5 eV": 103, "0.75 eV": 60, "1 eV": 45, "1.25 eV": 33, "1.5 eV": 26, "2 eV": 21, "3 eV": 11, "5 eV": 5.2}, "plasmonic_quality_−ε1/ε2_at_633_nm": 0.25, "colour_CIELAB": {"L*": 82, "a*": 1, "b*": -1, "C*": 1}, "sunlight_absorbed_by_an_opaque_piece_percent": 34, "daylight_through_a_10_nm_film_percent": 22, "width_of_hyperbolic_range_eV": 0.0, "absorption_of_a_small_sphere_in_water_um2_per_um3": {"400 to 700 nm": 16, "700 to 1350 nm": 4.6}, "mean_interband_ε2_from_800_to_2500_nm": 49}, "ground_state": {"method": "r²SCAN", "program": "dft", "energy_above_hull_meV_per_atom": 12, "magnetic_order": "none"}, "notes_on_the_results": {"notes": ["The free electrons' plasma energy is 3.67 eV (3.8 across c and 3.4 along c). The mean ε₁ first rises through zero at 7.22 eV, but with an ε₂ of 2.7 that is too damped to count as a plasmon. With such a loss a zero counts only if its width is under a fifth of its energy, and this one's width is 4.04 eV. The mean ε has no plasmon up to 24 eV.", "The mean ε₂ of the transitions between bands is already over 1 at 0.3 eV, the lowest energy that is looked at, so no onset is given.", "The absorption of a small sphere of it in water has no strong, clear peak between 0.5 and 5 eV, but rises to 93 μm² per μm³ by 5 eV. The sphere's plasmon needs ε₁ near −3.5 and a small ε₂.", "From 7.14 eV to 7.31 eV, ε₁ is negative for one polarisation and positive for another. But to count as hyperbolic it has to be larger in size than ε₂ in both, and no such range is 0.05 eV wide. Within that stretch it comes nearest at 7.25 eV, where ε is 0.14 + 2.8i across c and −0.14 + 2.6i along c."]}, "run_times": {"this_property": ["r²SCAN single point with independent-particle optics (16 atoms, 256 k-points, 128-point k-mesh for the optics, 268 bands, k·p interpolation between the k-points): 3.6 min on 4 vCPUs (AMD EPYC)."]}}